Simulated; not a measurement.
{"material": "ScNi on SiGe(001)", "family": "metallic compounds on silicon and germanium", "design": {"semiconductor": "SiGe", "face": "(001)", "contact": "ScNi"}, "name": "ScNi on SiGe(001)", "semiconductor": "SiGe", "semiconductor_face": "(001)", "contact": "ScNi", "contact_structure": "relaxed from COD 1523178", "contact_space_group": "Pm-3m", "spin": "none, so any magnetic order is left out", "terminating_element": null, "segregated_element": null, "method": "Periodic cells of alternating semiconductor and contact, each with two interfaces and its own orientation of the contact, which takes the strain. The learned potential PET-MAD chose each cell's endings and arrangement. Our DFT code then relaxed all but the semiconductor's middle in r²SCAN (PAW, 480 eV). A barrier joins r²SCAN's Fermi level to the bulk's HSE06 band edges through the electrostatic potential in that middle, with spin–orbit coupling in the valence edge. It and the interface energy are means of the cell's two interfaces. The interface energy is against the bulk semiconductor and the strained contact, whose strain energy is the learned potential's, at the chemical potentials given, which are in the middle of any range that is left free, and against the pure element for any added atoms. That with no reservoir has each cell at the potentials that favour it least, of those that the two crystals allow. A relaxation has settled once its forces are under 0.12 eV/Å and the next step promises under 0.03 eV, or once they are under 0.35 eV/Å and two steps have gained under 0.03 eV.", "check_against_measurements": {"summary": "This method failed its comparison with measurements on such contacts. Against published barriers of 12 compound contacts on Si and Ge, half of them sputtered nitrides and most with one reading, it was 0.30 eV off (root mean square). The difference between two contacts was 0.36 eV off, which is worse than the 0.26 eV of predicting none, and had the right sign in only 7 of 18 pairs that differ by 0.2 eV or more. Three of the nitrides, including the worst miss, had an amorphous layer at the interface, which the calculation lacks, but it fails without them too. SiGe and interface energies are unchecked. So these values are this method's, and aren't known to be a real contact's.", "properties": {}}, "notes": ["every interface is clean and at 0 K; the search lets the outer 3 to 4 Å of each crystal mix, which for a reactive metal can take up most or all of the contact, as that may be only 11 Å thick", "the search is short and can miss the lowest arrangement, and the barriers have no image lowering or band bending", "the k-mesh is shifted to leave out the zone's centre, so states at a band's very edge aren't sampled; a negative barrier means that the Fermi level lies in the band, and its size is rough", "VASP supplied the band edges' small steps from the k-mesh to the true extrema, and the spin–orbit shift", "SiGe is an ordered crystal, which stands for the alloy with equal parts"], "caution": "Some of these results are doubtful; see the notes after them.", "electron_barrier_eV": 0.22, "hole_barrier_eV": 0.82, "hse06_band_gap_eV": 1.03, "interface_energy_J_per_m2": -0.54, "interface_energy_with_no_reservoir_J_per_m2": -0.23, "values_are": "means over the cells", "cells_without_a_result": 0, "barrier_standard_error_eV": 0.14, "barrier_standard_error_is": "from the 0.14 eV by which such a contact's cells usually scatter", "chemical_potentials_against_the_elements_eV": {"Si": 0.01, "Ge": 0.01, "Sc": -0.49, "Ni": -0.49}, "cells": [{"contact_face": "(100)", "contact_strains_percent": [-1.5, -1.5], "area_angstrom2": 76.9, "formula": "Ge44Ni31Sc37Si46", "electron_barrier_eV": 0.22, "hole_barrier_eV": 0.82, "interface_energy_J_per_m2": -0.54, "k_mesh": [4, 4, 1], "largest_force_eV_per_angstrom": 0.042, "relaxation_settled": true, "thickest_mixed_layer_angstrom": 3.1, "contact_atoms": 68, "contact_atoms_over_3.6_angstrom_from_the_semiconductors": 25, "structure_from_the_learned_potential": {"lattice_angstrom": [[3.921, 7.841, 0.0], [-7.841, 3.921, 0.0], [-0.784, -2.975, 38.102]], "species": ["Sc", "Sc", "Sc", "Sc", "Sc", "Sc", "Sc", "Sc", "Ni", "Ni", "Ni", "Si", "Ni", "Ni", "Ni", "Si", "Si", "Ni", "Si", "Si", "Si", "Sc", "Sc", "Sc", "Sc", "Sc", "Ge", "Ge", "Ge", "Ge", "Ge", "Si", "Si", "Si", "Si", "Si", "Ge", "Ge", "Ge", "Ge", "Ge", "Si", "Si", "Si", "Si", "Si", "Ge", "Ge", "Ge", "Ge", "Ge", "Si", "Si", "Si", "Si", "Si", "Ge", "Ge", "Ge", "Ge", "Ge", "Si", "Si", "Si", "Si", "Si", "Ge", "Ge", "Ge", "Ge", "Ge", "Si", "Si", "Si", "Si", "Si", "Ge", "Ge", "Ge", "Ge", "Ge", "Si", "Si", "Si", "Si", "Si", "Ge", "Ge", "Ge", "Ge", "Ge", "Si", "Si", "Si", "Si", "Si", "Ge", "Ge", "Ge", "Ge", "Ge", "Si", "Si", "Si", "Sc", "Sc", "Si", "Si", "Sc", "Sc", "Ni", "Ni", "Ni", "Sc", "Sc", "Ge", "Sc", "Ge", "Sc", "Ge", "Ge", "Ni", "Ni", "Ni", "Ni", "Ni", "Sc", "Sc", "Sc", "Sc", "Sc", "Sc", "Sc", "Sc", "Ni", "Ni", "Ni", "Ni", "Ni", "Ni", "Ni", "Ni", "Sc", "Sc", "Sc", "Sc", "Sc", "Sc", "Sc", "Sc", "Ni", "Ni", "Ni", "Ni", "Ni", "Ni", "Ni", "Ni"], "cartesian_positions_angstrom": [[2.43, 6.312, -15.831], [-1.719, 8.278, -15.756], [0.305, 2.318, -15.696], [-0.508, 5.413, -15.553], [-3.494, 4.538, -15.347], [-2.685, 1.525, -15.316], [-6.335, 3.298, -15.197], [-4.573, 7.466, -14.913], [0.442, 7.388, -13.976], [3.201, 7.812, -13.897], [-5.736, 5.521, -13.82], [-1.455, 3.559, -13.685], [0.855, 3.944, -13.688], [-2.04, 6.927, -13.558], [-3.287, 9.371, -13.222], [-0.947, 9.289, -13.366], [2.188, 5.793, -13.223], [-3.599, 3.312, -12.912], [0.042, 1.837, -12.9], [-3.752, 5.683, -12.718], [-0.299, 5.675, -12.665], [-6.015, 3.87, -11.746], [1.712, 8.094, -11.699], [-5.842, 7.719, -11.321], [-2.084, 7.853, -11.175], [-1.899, 4.046, -11.0], [-4.035, 9.921, -10.868], [-3.989, 2.098, -10.715], [-0.028, 1.978, -10.4], [-3.946, 5.933, -10.273], [0.029, 6.082, -10.289], [-2.048, 9.895, -9.211], [2.09, 5.86, -9.118], [-2.069, 1.915, -9.084], [-5.947, 5.834, -8.966], [-1.946, 5.91, -8.888], [1.968, 7.803, -7.656], [-1.952, 7.968, -7.658], [-5.896, 3.866, -7.615], [-5.864, 7.855, -7.631], [-1.953, 3.862, -7.61], [0.006, 7.847, -6.261], [-3.928, 3.911, -6.243], [-3.906, 7.852, -6.249], [-0.013, -0.002, -6.239], [0.019, 3.922, -6.244], [-3.921, 1.96, -4.852], [-3.921, 5.881, -4.852], [-3.921, 9.802, -4.852], [0.0, 1.96, -4.852], [0.0, 5.881, -4.852], [1.96, 5.881, -3.465], [-1.96, 1.96, -3.465], [-1.96, 5.881, -3.465], [-1.96, 9.802, -3.465], [-5.881, 5.881, -3.465], [1.96, 7.841, -2.079], [-1.96, 3.921, -2.079], [-1.96, 7.841, -2.079], [-5.881, 3.921, -2.079], [1.96, 3.921, -2.079], [-3.921, 7.841, -0.693], [0.0, 0.0, -0.693], [0.0, 3.921, -0.693], [0.0, 7.841, -0.693], [-3.921, 3.921, -0.693], [-3.921, 9.802, 0.693], [0.0, 1.96, 0.693], [0.0, 5.881, 0.693], [-3.921, 1.96, 0.693], [-3.921, 5.881, 0.693], [-1.96, 5.881, 2.079], [-1.96, 9.802, 2.079], [-5.881, 5.881, 2.079], [1.96, 5.881, 2.079], [-1.96, 1.96, 2.079], [-1.96, 7.841, 3.465], [-5.881, 3.921, 3.465], [1.96, 3.921, 3.465], [1.96, 7.841, 3.465], [-1.96, 3.921, 3.465], [0.0, 3.921, 4.852], [0.0, 7.841, 4.852], [-3.921, 3.921, 4.852], [-3.921, 7.841, 4.852], [0.0, 0.0, 4.852], [0.024, 5.857, 6.28], [-3.929, 1.982, 6.229], [-3.902, 5.876, 6.239], [-3.963, 9.802, 6.246], [0.054, 1.961, 6.222], [-1.926, 2.035, 7.542], [-5.844, 5.895, 7.643], [-1.997, 9.8, 7.602], [1.969, 5.848, 7.726], [-1.959, 5.778, 7.65], [1.873, 8.017, 8.949], [-2.025, 7.795, 8.87], [-5.859, 3.934, 9.021], [-5.925, 7.715, 9.206], [-1.918, 3.793, 9.145], [-0.069, 0.214, 10.463], [-0.169, 7.958, 10.421], [-3.92, 3.343, 10.56], [2.058, 6.074, 10.703], [-2.416, 5.916, 10.877], [0.001, 4.07, 10.806], [-4.422, 7.778, 11.404], [-2.525, 9.613, 10.788], [-5.927, 5.494, 11.551], [-0.099, 6.297, 12.012], [-3.592, 4.108, 12.554], [-3.726, 11.345, 12.64], [-1.131, 2.18, 12.776], [-0.347, 9.197, 12.905], [1.816, 7.188, 13.266], [1.351, 4.38, 13.284], [-1.631, 5.189, 13.5], [-4.121, 6.344, 13.879], [-5.593, 3.793, 13.872], [-3.211, 9.142, 13.618], [-6.872, 5.715, 14.296], [-1.666, 7.422, 14.47], [-3.246, 3.401, 14.802], [1.386, 8.763, 14.842], [-0.458, 3.809, 14.898], [-4.229, 11.215, 15.588], [-5.287, 4.525, 16.521], [0.5, 6.419, 15.804], [-3.398, 8.322, 16.338], [-6.266, 7.345, 16.315], [-2.306, 5.334, 16.278], [-0.625, 9.446, 16.136], [-1.326, 2.277, 16.514], [-5.39, 9.469, 17.659], [-4.242, 6.422, 17.928], [-1.37, 7.35, 17.751], [-0.352, 4.476, 17.734], [-7.152, 5.378, 18.034], [-2.465, 10.401, 17.806], [-3.357, 3.43, 17.858], [1.364, 8.169, 17.571], [-6.24, 7.422, 19.319], [-5.301, 4.414, 19.73], [-2.344, 5.422, 19.349], [-1.36, 2.504, 19.477], [-4.444, 11.316, 19.2], [-3.298, 8.5, 19.515], [-0.39, 9.329, 19.366], [0.534, 6.398, 19.368], [-5.429, 9.303, 20.974], [-4.187, 6.556, 20.812], [-1.359, 7.428, 21.023], [-0.373, 4.484, 21.045], [-7.379, 5.28, 20.944], [-2.247, 10.269, 21.287], [-3.325, 3.264, 21.019], [1.457, 8.34, 21.027]]}, "structure_relaxed_in_r2scan": {"lattice_angstrom": [[3.921, 7.841, 0.0], [-7.841, 3.921, 0.0], [-0.673, -2.927, 38.108]], "species": ["Sc", "Sc", "Sc", "Sc", "Sc", "Sc", "Sc", "Sc", "Ni", "Ni", "Ni", "Si", "Ni", "Ni", "Ni", "Si", "Si", "Ni", "Si", "Si", "Si", "Sc", "Sc", "Sc", "Sc", "Sc", "Ge", "Ge", "Ge", "Ge", "Ge", "Si", "Si", "Si", "Si", "Si", "Ge", "Ge", "Ge", "Ge", "Ge", "Si", "Si", "Si", "Si", "Si", "Ge", "Ge", "Ge", "Ge", "Ge", "Si", "Si", "Si", "Si", "Si", "Ge", "Ge", "Ge", "Ge", "Ge", "Si", "Si", "Si", "Si", "Si", "Ge", "Ge", "Ge", "Ge", "Ge", "Si", "Si", "Si", "Si", "Si", "Ge", "Ge", "Ge", "Ge", "Ge", "Si", "Si", "Si", "Si", "Si", "Ge", "Ge", "Ge", "Ge", "Ge", "Si", "Si", "Si", "Si", "Si", "Ge", "Ge", "Ge", "Ge", "Ge", "Si", "Si", "Si", "Sc", "Sc", "Si", "Si", "Sc", "Sc", "Ni", "Ni", "Ni", "Sc", "Sc", "Ge", "Sc", "Ge", "Sc", "Ge", "Ge", "Ni", "Ni", "Ni", "Ni", "Ni", "Sc", "Sc", "Sc", "Sc", "Sc", "Sc", "Sc", "Sc", "Ni", "Ni", "Ni", "Ni", "Ni", "Ni", "Ni", "Ni", "Sc", "Sc", "Sc", "Sc", "Sc", "Sc", "Sc", "Sc", "Ni", "Ni", "Ni", "Ni", "Ni", "Ni", "Ni", "Ni"], "cartesian_positions_angstrom": [[2.278, 6.285, -15.812], [-1.786, 8.245, -15.756], [0.281, 2.37, -15.73], [-0.644, 5.384, -15.545], [-3.58, 4.454, -15.25], [-2.722, 1.497, -15.331], [-6.477, 3.301, -15.217], [-4.584, 7.463, -14.86], [0.32, 7.394, -13.944], [3.105, 7.777, -13.921], [-5.768, 5.561, -13.84], [-1.482, 3.515, -13.614], [0.819, 3.967, -13.705], [-2.139, 6.906, -13.575], [-3.305, 9.361, -13.169], [-0.991, 9.355, -13.459], [2.124, 5.812, -13.183], [-3.566, 3.212, -12.757], [0.028, 1.797, -12.942], [-3.786, 5.596, -12.65], [-0.408, 5.658, -12.677], [-5.999, 3.85, -11.799], [1.64, 8.164, -11.757], [-5.816, 7.681, -11.399], [-2.013, 7.812, -11.244], [-1.91, 4.099, -10.951], [-3.997, 9.93, -10.837], [-3.98, 2.085, -10.589], [-0.002, 1.993, -10.434], [-3.932, 6.034, -10.247], [0.066, 6.084, -10.327], [-2.038, 9.886, -9.168], [2.101, 5.847, -9.111], [-2.01, 1.897, -9.057], [-5.923, 5.84, -8.952], [-1.914, 5.922, -8.87], [1.989, 7.782, -7.651], [-1.936, 7.952, -7.632], [-5.898, 3.87, -7.614], [-5.865, 7.845, -7.628], [-1.94, 3.864, -7.611], [0.026, 7.841, -6.251], [-3.924, 3.911, -6.246], [-3.908, 7.847, -6.244], [-0.001, 0.0, -6.229], [0.023, 3.924, -6.237], [-3.921, 1.96, -4.852], [-3.921, 5.881, -4.852], [-3.921, 9.802, -4.852], [0.0, 1.96, -4.852], [0.0, 5.881, -4.852], [1.96, 5.881, -3.465], [-1.96, 1.96, -3.465], [-1.96, 5.881, -3.465], [-1.96, 9.802, -3.465], [-5.881, 5.881, -3.465], [1.96, 7.841, -2.079], [-1.96, 3.921, -2.079], [-1.96, 7.841, -2.079], [-5.881, 3.921, -2.079], [1.96, 3.921, -2.079], [-3.921, 7.841, -0.693], [0.0, 0.0, -0.693], [0.0, 3.921, -0.693], [0.0, 7.841, -0.693], [-3.921, 3.921, -0.693], [-3.921, 9.802, 0.693], [0.0, 1.96, 0.693], [0.0, 5.881, 0.693], [-3.921, 1.96, 0.693], [-3.921, 5.881, 0.693], [-1.96, 5.881, 2.079], [-1.96, 9.802, 2.079], [-5.881, 5.881, 2.079], [1.96, 5.881, 2.079], [-1.96, 1.96, 2.079], [-1.96, 7.841, 3.465], [-5.881, 3.921, 3.465], [1.96, 3.921, 3.465], [1.96, 7.841, 3.465], [-1.96, 3.921, 3.465], [0.0, 3.921, 4.852], [0.0, 7.841, 4.852], [-3.921, 3.921, 4.852], [-3.921, 7.841, 4.852], [0.0, 0.0, 4.852], [0.023, 5.854, 6.279], [-3.921, 1.983, 6.22], [-3.916, 5.875, 6.24], [-3.954, 9.804, 6.242], [0.054, 1.957, 6.229], [-1.927, 2.029, 7.548], [-5.852, 5.872, 7.667], [-1.978, 9.794, 7.57], [1.974, 5.836, 7.719], [-1.968, 5.794, 7.624], [1.86, 8.004, 8.95], [-2.05, 7.811, 8.841], [-5.852, 3.884, 9.039], [-5.964, 7.73, 9.221], [-1.92, 3.817, 9.127], [-0.066, 0.224, 10.429], [-0.198, 7.93, 10.38], [-3.881, 3.324, 10.565], [2.063, 6.119, 10.743], [-2.457, 5.946, 10.848], [-0.045, 4.109, 10.814], [-4.476, 7.777, 11.323], [-2.547, 9.575, 10.862], [-5.979, 5.513, 11.523], [-0.147, 6.266, 11.93], [-3.617, 4.144, 12.529], [-3.804, 11.363, 12.611], [-1.154, 2.236, 12.87], [-0.267, 9.218, 12.844], [1.751, 7.128, 13.297], [1.311, 4.39, 13.293], [-1.64, 5.181, 13.492], [-4.109, 6.354, 13.805], [-5.618, 3.829, 13.804], [-3.049, 9.274, 13.747], [-6.906, 5.715, 14.337], [-1.656, 7.41, 14.339], [-3.258, 3.42, 14.796], [1.341, 8.765, 14.815], [-0.459, 3.862, 14.943], [-4.283, 11.137, 15.512], [-5.328, 4.512, 16.456], [0.453, 6.419, 15.837], [-3.362, 8.311, 16.337], [-6.244, 7.36, 16.312], [-2.344, 5.346, 16.259], [-0.628, 9.428, 16.106], [-1.323, 2.246, 16.469], [-5.36, 9.457, 17.702], [-4.261, 6.408, 17.915], [-1.394, 7.36, 17.812], [-0.373, 4.445, 17.732], [-7.114, 5.462, 18.037], [-2.421, 10.383, 17.841], [-3.398, 3.423, 17.806], [1.322, 8.194, 17.588], [-6.255, 7.444, 19.335], [-5.306, 4.425, 19.708], [-2.358, 5.416, 19.351], [-1.406, 2.518, 19.463], [-4.443, 11.369, 19.137], [-3.321, 8.486, 19.518], [-0.399, 9.321, 19.401], [0.544, 6.4, 19.378], [-5.385, 9.336, 21.013], [-4.216, 6.544, 20.837], [-1.343, 7.426, 21.04], [-0.374, 4.482, 21.018], [-7.391, 5.366, 20.888], [-2.189, 10.249, 21.321], [-3.371, 3.263, 21.057], [1.481, 8.326, 20.987]]}}], "notes_on_the_results": {"notes": ["in its cell the two crystals have mixed, so the interface isn't abrupt: the barrier there is that of the mixed layer found, and not of the contact's own crystal and face, and the interface energy includes the heat of that reaction, as far as this thin cell and short search let it go", "the search could add or remove atoms at the chemical potentials given, as if from a reservoir, and the interface energy includes what that gained; had the two crystals been their only source, with pure elements left over, the same cells would give −0.23 J/m², or less if those elements reacted in turn"]}, "run_times": ["structure search with the learned potential PET-MAD (158 atoms): 834 s on 16 vCPUs (AMD EPYC).", "r²SCAN relaxation in our DFT code (158 atoms): 252 s on 16 vCPUs (AMD EPYC).", "r²SCAN single point in our DFT code (158 atoms): 1,871 s on 16 vCPUs (Intel Xeon)."]}